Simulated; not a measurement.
{"property": "XPS core-level shifts at a defect", "host": "bulk 2H-WS₂", "formula": "WS2", "space_group": "P6_3/mmc", "defect": "N on a site of S next to Nb on a site of W", "symbol": "N_S–Nb_W(0)", "charge": 0, "series": ["Core-level shifts of Nb in bulk 2H-WS₂", "Core-level shifts of the host's atoms around a guest on a site of S next to Nb on a site of W in bulk 2H-WS₂"], "method": "Every value is calculated by DFT, and not measured, in the plane-wave PAW program VASP 6.6.1. The cell has 120 sites, on the measured lattice (Schutte et al., Journal of Solid State Chemistry, 1987, doi:10.1016/0022-4596(87)90057-0), with one mean-value k-point, a cutoff of 410 eV and the PAW files N, Nb_sv, S_GW and W_sv. The start is the lowest state of this charge in an earlier search of many sites, shapes and spins, in r²SCAN and HSE06. Its relaxation is in the meta-GGA r²SCAN, as a closed shell. That state's bonds, charges and core levels are used to choose at most three atoms, within 5.5 Å of the defect. On that structure, r²SCAN, the screened hybrid HSE06 and the GGA PBEsol give each one's binding energy as the difference of two total energies (ΔSCF), without and with a whole core hole. Its electron leaves the cell, the valence electrons relax, and the atoms and the other core electrons are held. The hole has no spin, and there is no spin–orbit coupling. Such an energy holds a constant of the PAW file, so only its shift is given, from a reference in the same supercell. Our own code aligns each cell with the perfect one by its far atoms' core levels, and takes out the potential of a charged defect's images, as Kumagai and Oba's point charges (Phys. Rev. B 89, 195205) in the crystal's calculated static permittivity. Bader charges are from critic2, with the smooth valence density summed in the whole density's basins, so they can differ from all-electron ones. The warm-ups start from neutral atoms' density, which in a charged cell draws a harmless warning from VASP's mixer (BRMIX).", "definitions": "A positive shift is to a higher binding energy. It's that between two peaks of one sample, with one Fermi level, in the limit of few defects. A defect that moves the Fermi level also moves all the peaks together, which isn't counted. A charged defect's own potential is counted, with no screening by free carriers or by a nearby defect of the other sign. The initial-state part is from the Kohn–Sham core level in the ground state, and the screening part is the rest, which is negative where the electrons screen the hole better than at the reference. The final state is the one that an SCF with a closed shell reached, and there are no satellites, widths or intensities. Few atoms lie beside a dilute defect, so a shift doesn't show that its peak could be seen. A small v is a vacancy.", "lab_check": "This method missed its lab check, whose mark was a mean miss of 25%. On 36 shifts of a host's atom with one or two known bonds changed, r²SCAN's mean miss was 0.63 eV, or 56% of the measured shifts' mean size (59% in HSE06 and 52% in PBEsol). Of the 34 that were measured at 0.3 eV or more, it gave 33 the right sign and 1 almost no shift, but it gave the smaller shift of Si–H in silicon the wrong sign. All are lines of O, C, Si, Ge or As, so no metal's line was checked, and none was measured at a lone defect in a bulk crystal. They are of the same bond at a surface, at an interface or in a film, where its strain, screening and charge differ. Our shift was too large in 13 of the 14 where our defect was charged (mostly O–H), and too small in 15 of the 22 where it was neutral. On 6 shifts between two forms of a guest, mostly in heavily doped or implanted samples, r²SCAN's mean miss was 2.55 eV (89%), with every sign right. Most of that miss is from two shifts in SiO₂ between forms of opposite charge, which it made about 2.5 times too large.", "known_error": "In our tests in r²SCAN, a cell about twice as large moved 35 shifts at 16 charged defects by a mean 0.02 eV (1.5% of their mean size) and at most 0.08, and 12 shifts at 6 neutral ones by a mean 0.04 eV (6%) and at most 0.15, at a deep defect in silicon. A cutoff of 600 eV with harder PAW files for the light elements moved 20 shifts by a mean 0.01 eV (0.7%). Like atoms' core levels in the perfect cells differ by up to 0.04 eV, and mostly by under 0.01, so a shift of under 0.1 eV means little. Searching 61 defects again, with three times the random moves, found a lower state at 7 of their 183 stable charges (4%).", "lines": [{"line": "N 1s", "atom": "N1", "which": "the defect's own N", "neighbours_in_r²SCAN": "2 W at 2.00 Å and 1 Nb at 2.03 Å", "Bader_charge_in_r²SCAN_e": -1.21, "against": "the line of N_S(-1) in the same crystal", "no_value": {"r²SCAN": "With the core hole, holes spilt into the valence band."}}, {"line": "Nb 3d", "atom": "Nb2", "which": "the defect's own Nb", "neighbours_in_r²SCAN": "1 N at 2.03 Å and 5 S at 2.45 to 2.48 Å", "Bader_charge_in_r²SCAN_e": 1.74, "against": "the line of Nb_W(-1) in the same crystal", "shift_eV": {"r²SCAN": 0.45, "HSE06": 0.53, "PBEsol": 0.42}, "agreement_between_methods": "The three methods agree on the sign. They span 0.11 eV, or 24% of their mean size.", "parts_in_r²SCAN_eV": {"initial_state": 0.5, "screening": -0.05}, "alignment_and_images_included_in_r²SCAN_eV": 0.18, "reference_sites_in_r²SCAN": [{"neighbours": "6 S at 2.44 Å", "Bader_charge_e": 1.6}]}, {"line": "W 4f", "atom": "W3", "which": "the W whose bonds the defect changes most, or one of several such, which is on or near a site of its own, 2.0 Å from the nearest part of the defect", "neighbours_in_r²SCAN": "1 N at 2.00 Å and 5 S at 2.40 to 2.43 Å", "Bader_charge_in_r²SCAN_e": 1.53, "against": "the line of W in the perfect crystal", "shift_eV": {"r²SCAN": -0.15, "HSE06": -0.11, "PBEsol": -0.16}, "agreement_between_methods": "The three methods agree on the sign. They span 0.05 eV, or 36% of their mean size.", "parts_in_r²SCAN_eV": {"initial_state": -0.13, "screening": -0.02}, "alignment_and_images_included_in_r²SCAN_eV": -0.09, "reference_sites_in_r²SCAN": [{"neighbours": "6 S at 2.40 Å", "Bader_charge_e": 1.38}]}], "structure_in_r²SCAN": {"shape": "One N lies 0.58 Å from a 3-fold site of S, with 2 W at 2.00 Å and 1 Nb at 2.03 Å. One Nb lies on a 6-fold site of W, with 1 N at 2.03 Å, 5 S at 2.45 to 2.48 Å and 2 W at 3.02 Å. Those two atoms are 2.03 Å apart.", "largest_force_eV_per_Å": 0.02, "triplet_above_the_closed_shell_at_this_structure_and_k_point_eV": 0.4, "nearest_and_most_shifted_atoms": {"columns": "atom, x, y and z (Å from the defect's middle), Bader charge (e), and initial-state shift (eV; N 1s, Nb 3d, S 2p and W 4f) from its own site in the perfect crystal, or for one of the defect's own atoms from its reference", "rows": ["N1 0.000 -0.888 0.493 -1.21 +0.66", "Nb2 0.000 0.888 -0.493 +1.74 +0.50", "W3 1.493 -1.742 -0.522 +1.53 -0.13", "W4 -1.494 -1.741 -0.523 +1.53 -0.12", "S5 -1.610 1.900 -2.045 -0.74 -0.39", "S6 -1.601 1.873 1.087 -0.74 -0.37", "S7 1.613 1.905 -2.042 -0.74 -0.39", "S8 1.602 1.877 1.087 -0.73 -0.37", "S9 0.000 -0.888 -2.229 -0.71 -0.57", "S10 1.547 -3.554 1.066 -0.69 -0.14", "S11 -1.553 -3.555 1.064 -0.69 -0.13", "S12 -3.092 -0.848 1.064 -0.70 -0.16", "S13 3.093 -0.847 1.065 -0.70 -0.16", "W14 -3.173 0.980 -0.479 +1.37 -0.16", "W15 3.175 0.985 -0.477 +1.37 -0.15", "W16 -1.595 3.703 -0.470 +1.38 -0.11"]}, "references": {"N_S(-1)": "One N lies 0.53 Å from a 3-fold site of S, with 3 W at 2.03 Å.", "Nb_W(-1)": "One Nb lies on a 6-fold site of W, with 6 S at 2.44 Å."}, "primitive_cell_Å": ["3.1530 0.0000 0.0000", "-1.5765 2.7306 0.0000", "0.0000 0.0000 12.3230"], "supercell_matrix": [[0, -4, 0], [1, 0, 1], [-5, -3, 0]], "nearest_image_Å": 12.6}, "run_times": ["r²SCAN relaxation in VASP, with core levels and a triplet's single point, 3 runs (120 atoms): 555 to 993 s each on 16 vCPUs (AMD EPYC, Intel Xeon).", "r²SCAN relaxation of the perfect cell in VASP, with core levels (120 atoms): 314 s on 16 vCPUs (AMD EPYC).", "r²SCAN single point in VASP, and its Bader charges in critic2, 4 runs (120 atoms): 170 to 327 s each on 16 vCPUs (AMD EPYC).", "r²SCAN single points without a core hole and with each, in VASP, from a semilocal warm-up, 5 runs (120 atoms): 238 to 1,052 s each on 16 vCPUs (AMD EPYC, Intel Xeon).", "HSE06 single point without a core hole, in VASP, from a semilocal warm-up, 3 runs (120 atoms): 916 to 1,536 s each on 16 vCPUs (Intel Xeon).", "HSE06 single point with a core hole, in VASP, from a semilocal warm-up, 5 runs (120 atoms): 984 to 2,239 s each on 16 vCPUs (AMD EPYC, Intel Xeon).", "PBEsol single points without a core hole and with each, in VASP, from a semilocal warm-up, 4 runs (120 atoms): 221 to 625 s each on 16 vCPUs (AMD EPYC, Intel Xeon).", "PBEsol single point without a core hole, in VASP, from a semilocal warm-up (120 atoms): 103 s on 16 vCPUs (AMD EPYC)."]}